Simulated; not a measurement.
{"fragment": "C2H2", "formula": "C2H2", "covered_by": "Si*, 20 in the cell, or 19.1 a nm²", "face": "δ-Ni₂Si(100)", "about": "Part of a network of reactions for the thermal atomic layer deposition of Ni2Si on itself. The slab was cut from the crystal at rev-vdW-DF2's lattice (a = 5.016, b = 3.715, c = 7.040 Å), and is 6.9 Å thick, with its lowest 44% of atoms held and Ni outermost. In rev-vdW-DF2 it had the lowest surface energy, by only 1 to 3%, of 57 endings of 9 low-index faces that aren't polar, each in its smallest cell, at chemical potentials midway between those of the film's equilibria with its two neighbouring solids. In rev-vdW-DF2's tests of this slab with Cl, CO and an adatom, a finer k-mesh than the energies' moved an energy of adsorption by up to 0.007 eV (0.5%), a wider cell (where the site was the same) by 0.009 eV (0.7%), and more held layers by 0.07 eV (5.0%), where the percentages are of those energies' mean size. The film is taken to be this form of the crystal, though it may grow in another, or be amorphous.", "method": "Plane-wave PAW DFT in our DFT code. rev-vdW-DF2 made the structures and vibrations, from starts that learned potentials proposed, and r²SCAN+rVV10, optB88-vdW and RPBE are single points on those structures. optB88-vdW is close kin to rev-vdW-DF2, so their agreement shows little. RPBE has no dispersion, so it binds large fragments too weakly, to the slab and to each other. A star marks what is adsorbed. Energies are electronic, with no zero-point energy unless they say so. PET-MAD ran with D3 dispersion. The slab is Ni48Si24, with its lowest 32 atoms held, in a cell of 1.05 nm² by 25 Å, with a dipole correction. Its k-mesh is 2×2 shifted for structures and 3×3 for energies, which are extrapolated from a Gaussian smearing of 0.2 eV. Each energy had a search for lower electronic states. rev-vdW-DF2's also tested for a magnet, and the other methods have spin only where it found one. In a bond or a structure the slab's atoms are marked (s) and the layer's (l), and z is from the slab's highest atom under the layer alone. Atoms count as bonded within 1.22 times the sum of their covalent radii plus 0.1 Å, and hollows of different stacking aren't told apart. Wavenumbers are with the slab held still, so by the reduced mass the stretch of a bond to one of its atoms is too low, by up to about half where that atom is much the lighter. The layer is held still too, so the stretch of a heavy atom's bond to one of its light atoms can be several times too low. The layer serves as the surface. Its atoms stay near their places in the lowest arrangement found in which all touch the slab, and none of the slab's moves by over about 1.8 Å. Each energy is taken against that layer alone. Whatever the equation names is added to the whole layer. Whether such a layer would form, or last at a process's temperature, isn't tested here.", "the_layer_alone_in_rev-vdW-DF2": {"copies_by_their_bonds": {"Si to 1 Ni": 7, "Si to 2 Ni": 4, "Si to 3 Ni and 2 Si": 3, "Si to 2 Ni and 1 Si": 2, "Si to 3 Ni and 3 Si": 2, "Si to 3 Ni": 1, "Si to 3 Ni and 1 Si": 1}, "contacts_of_bonding_length_between_copies": {"Si–Si": 38}, "it_rebuilds_the_face": "It moves atoms of the slab by up to about 1.0 Å."}, "known_errors": ["Against 9 binding energies of H, O and small molecules on Ru, Rh and Ir, derived from measurements, the mean absolute error was 0.33 eV (29% of the mean size) in rev-vdW-DF2, 0.49 (43%) in r²SCAN+rVV10, 0.33 (29%) in optB88-vdW and 0.29 (25%) in RPBE. In rev-vdW-DF2, all of them were too strong. RPBE's error is mostly that of NH₃ and two alkanes, which it binds too weakly or not at all. In rev-vdW-DF2, 7 differences between them of over 0.2 eV (0.61 on average) were 25% off, and 100% had the right sign. So rev-vdW-DF2 missed our pass mark (0.2 eV and 25%, with differences under 50% off and 85% right in sign). Trends between faces are barely tested. No measured case had a halogen, a precursor or a large ligand, or was on Mo or a compound.", "That check is of clean faces. Among spectators only two values were checked, water's binding among O on Ru and CO's barrier to burning among O on Rh (with 0.44 of a layer, against the measured 0.5), and the mean absolute error was 0.18 eV (20% of the mean size) in rev-vdW-DF2, 0.33 (37%) in r²SCAN+rVV10, 0.18 (21%) in optB88-vdW and 0.27 (30%) in RPBE. These are too few for a pass.", "A lower arrangement may exist. A fragment that is no step's reactant has seldom had such a start.", "Of 161 random states and tops on covered faces, a search twice as long from another seed found one lower by over 0.1 eV for 29 (18%), by 1.12 eV at most, and only a higher one for 25. It found one for 1 of the 2 that had none.", "In 14 random cases with no spin in the narrower cells, VASP's r²SCAN+rVV10 gave the saddles' heights over their two ends within 0.008 eV of this program's on average (1.0% of their mean size), and 0.04 eV at worst."], "search": "The learned potential PET-MAD relaxed 40 starts, and then 16 changes to the lowest. Another learned potential relaxed the lowest again, with more starts. DFT relaxed 4 of the proposed structures.", "reaction": "C2H2(g) → C2H2*", "its_energy_eV": {"covered": {"r²SCAN+rVV10": -2.82, "optB88-vdW": -2.7, "RPBE": -2.09, "signs": "agree"}, "clean": {"rev-vdW-DF2": -2.09, "r²SCAN+rVV10": -2.37, "optB88-vdW": -1.97, "RPBE": -1.43}}, "rise_from_the_clean_face_eV": {"r²SCAN+rVV10": -0.45, "optB88-vdW": -0.73, "RPBE": -0.66, "signs": "agree"}, "in_rev-vdW-DF2": {"bonded": "C to 1 Si (×2)", "bonded_on_the_clean_face": "C to 2 Ni and 1 Si (×2)", "bonds_to_the_slab_Å": {"C1–Si(l)": [1.88], "C3–Si(l)": [1.86]}, "own_bonds_Å": {"C1–H2": 1.1, "C1–C3": 1.35, "C3–H4": 1.1}, "bader_charge_e": -1.36, "bader_charges_e": {"C1": -0.7, "H2": 0.04, "C3": -0.74, "H4": 0.04}, "work_function_eV": {"the_layer_alone": 4.57, "with_it": 4.38}, "structure_Å": "C1 0.00 0.00 3.87; H2 0.55 0.24 4.79; C3 -1.27 -0.44 3.87; H4 -1.85 -0.60 4.79; Si(l) 0.76 0.32 2.18; Si(l) -1.96 -0.87 2.20"}, "doubts": ["Some of these results are doubtful; see the notes after them."], "notes_on_the_results": {"doubts": ["C2H2* moves distant atoms of the slab or the layer by up to 1.39 Å, so its energy may include a change of the face itself.", "In rev-vdW-DF2 3 of 4 starts of C2H2* didn't stay as they were. The lowest of those moved an atom of the surface by 1.7 Å, 0.56 eV below the given state, which may be short-lived."]}, "run_times": ["a search for a fragment's layers with the learned potential PET-MAD (97 atoms): 3,870 s on 16 vCPUs (AMD EPYC).", "anneals by molecular dynamics, and relaxations with a learned potential, and not DFT (92 atoms): 130 s on one shared H100.", "relaxations with a learned potential, and not DFT, 2 runs (92 to 96 atoms): 2 to 19 s each on one shared H100.", "rev-vdW-DF2 relaxation of a slab in our DFT code, 9 runs (92 to 96 atoms): 67 to 633 s each on 16 vCPUs (AMD EPYC, Intel Xeon).", "rev-vdW-DF2 single point on a slab in our DFT code, with a search for lower electronic states, 4 runs (92 to 96 atoms): 36 to 659 s each on 16 vCPUs (AMD EPYC, Intel Xeon).", "a search for a fragment's poses with the learned potential PET-MAD (96 atoms): 279 s on 16 vCPUs (Intel Xeon).", "r²SCAN+rVV10 single point on a slab in our DFT code, with a search for lower electronic states, 2 runs (92 to 96 atoms): 317 to 552 s each on 16 vCPUs (Intel Xeon).", "optB88-vdW single point on a slab in our DFT code, with a search for lower electronic states, 2 runs (92 to 96 atoms): 65 to 120 s each on 16 vCPUs (Intel Xeon).", "RPBE single point on a slab in our DFT code, with a search for lower electronic states, 2 runs (92 to 96 atoms): 54 to 60 s each on 16 vCPUs (AMD EPYC, Intel Xeon).", "rev-vdW-DF2 force constants of an adsorbate by finite differences in our DFT code (96 atoms): 381 s on 16 vCPUs (AMD EPYC)."]}